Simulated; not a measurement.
{"material": "amorphous SiO₂/largely crystalline HfO₂ with an oxide layer of 50% Ga and 50% Tc", "family": "dipole layers between amorphous silica and largely crystalline hafnia", "design": {"dopant": "Ga", "codopant": "Tc", "share": 50}, "added_cations_1e14_per_cm2": {"Ga": 3.63, "Tc": 3.63}, "method": "Learned potentials made this structure. NEP89 quenched the two films, and PET-MAD relaxed them, and then, with every mass set to 25 u, melted the middle of the stack at 5000 K, held it at 3200 K for 4.5 ps, cooled it to 1400 K in 9 ps and then to 100 K, and relaxed it. r²SCAN at 500 eV (PAW, Γ point, dipole correction) then relaxed it for up to 12 steps, towards 0.12 eV/Å. Atoms tagged 0 stayed where the potentials put them, and those tagged 2 moved as one body. The undoped stacks' and crystalline oxides' values were calculated beforehand in the DFT code, with the same PAW files. A threshold shift is the vacuum step of a blank, which is the same stack with a layer of HfO₂, less this stack's. In trials with Tc alone, no chain of bonds joined the silica to the hafnia in 8 of 11 cells. The shift of such a cell is that of two separate faces with the oxide between them, and not of a bonded gate stack.", "check_against_measurements": "This method missed its check: for six elements, differences between mean shifts were 0.32 V off, where 0.25 was allowed and predicting no change gives 0.44. That supports a large change's direction, and not its size. The other quantities are unchecked. No measured shift was compared for Ga. No measured shift was compared for Tc.", "limits": "There is no silicon channel, gate metal or fixed charge, and the layer was put at the interface by hand. The potentials have no explicit long-range electrostatics. PET-MAD's energies favour large dipoles more than r²SCAN's do, so it probably exaggerates differences between layers. The slab's free faces can set its gap. The melt's height is fixed by an assumed volume for each oxide, which the added thickness mostly repeats.", "note": "This is one small glass. Its step scatters from glass to glass by 0.6 to 1.2 V, depending on the layer, so only the mean of many is a prediction. A state's shares are as the DFT code divides it among the atoms, and another division would give other shares.", "zero_of_the_shifts": "The blank only adds HfO₂ to HfO₂, which should shift nothing, yet its vacuum step lies 0.26 ± 0.05 V from that of the stack with no layer, for an unknown cause. So the zero of these shifts is unsure by about that much, and those from the blank were mostly more negative than the measured ones. This layer's mean shift is negative from the blank and positive from the stack with no layer, so the calculation doesn't show which way it moves a threshold.", "threshold_shift_of_all_cells_V": {"mean": -0.066, "standard_error": 0.079, "cells": 108, "mean_from_the_stack_with_no_layer": 0.228}, "r2SCAN": {"vacuum_step_hafnia_less_silica_eV": -1.107, "slab_gap_eV": 1.834, "highest_filled_state_shares": {"O": 0.94, "Si": 0.0, "Hf": 0.01, "Ga": 0.04, "Tc": 0.0}, "lowest_empty_state_shares": {"O": 0.48, "Si": 0.01, "Hf": 0.0, "Ga": 0.01, "Tc": 0.49}, "threshold_shift_V": -0.516, "largest_force_left_eV_per_angstrom": 0.342, "dopants": {"Ga": {"effective_coordination_number": 3.8, "oxygen_bond_angstrom": 1.852, "share_of_its_oxygens_on_Si": 0.17, "share_of_its_oxygens_on_Hf": 0.33}, "Tc": {"effective_coordination_number": 4.12, "oxygen_bond_angstrom": 1.738, "share_of_its_oxygens_on_Si": 0.22, "share_of_its_oxygens_on_Hf": 0.22}}, "Si_O_Si_bridges": 45, "oxygens_on_one_Si": 6, "O_O_bonds": 0}, "structure_from_the_learned_potentials": {"cell_angstrom": [10.5, 10.5, 30.0], "elements": "O Si O Si O O O Si Si Si Si O O O O O O O Si O O O O O O O O Si Si O O O Si Si Si Si O O O O O Si O Si Si O O Si O O O Si Si Si O O Si O O O O O O O O O O Si Si O O Si O O O O Hf O Hf O Hf O O O O O O O Hf O O O O Hf O Hf Hf Hf Hf Hf O O O O O O O O Hf Hf O O O O O O O O Hf Hf O O Hf O Hf O O Hf O Hf O Hf O O Hf O Hf O Hf Hf O Hf O O O Ga O Tc O Tc Ga O O O O O O O O O Tc O Ga O Ga O O O O O Tc O", "tags": "1110001101110111100011001101110100101100111100011110000000010000010000011221121111111212211212212211222212111121112221121222222221121121221211221111111111111111111111111111", "positions_angstrom": [[6.147, 10.153, 13.96], [1.585, 2.975, 13.493], [6.007, 2.456, 9.307], [8.991, 2.382, 6.151], [5.299, 9.043, 7.05], [9.316, 6.219, 5.065], [1.772, 1.528, 12.766], [8.594, 2.246, 11.35], [4.609, 7.704, 7.633], [2.186, 5.193, 11.206], [5.048, 2.399, 10.612], [1.677, 0.403, 10.339], [9.418, 9.768, 7.412], [10.212, 2.066, 11.405], [7.223, 4.966, 9.347], [3.533, 6.095, 11.35], [4.444, 5.17, 9.17], [3.86, 3.095, 7.938], [1.38, 1.75, 6.51], [6.755, 5.609, 5.057], [2.003, 4.141, 12.446], [4.652, 7.661, 9.279], [10.026, 8.776, 5.064], [5.055, 3.831, 5.798], [5.442, 3.796, 11.31], [8.332, 1.536, 9.913], [8.08, 2.36, 7.505], [4.714, 6.349, 10.271], [10.267, 7.052, 10.68], [9.59, 7.586, 12.059], [10.437, 7.407, 7.263], [8.052, 3.807, 11.471], [5.292, 5.45, 5.731], [2.692, 6.386, 6.082], [2.724, 1.046, 9.256], [8.342, 5.941, 8.691], [6.115, 6.179, 11.136], [9.551, 5.88, 9.794], [0.071, 2.704, 6.423], [8.96, 0.892, 5.446], [2.095, 4.424, 9.741], [0.802, 0.864, 11.637], [1.083, 6.35, 11.227], [9.338, 9.078, 12.655], [9.948, 10.167, 5.914], [8.339, 5.241, 7.25], [8.464, 3.611, 5.232], [7.296, 1.682, 8.717], [5.518, 9.254, 11.523], [0.064, 10.061, 12.248], [2.709, 4.339, 19.377], [4.161, 2.634, 6.416], [5.199, 0.071, 7.565], [8.218, 5.172, 5.631], [0.951, 0.298, 5.912], [2.693, 2.35, 5.744], [10.4, 7.28, 5.632], [2.547, 5.174, 7.175], [3.906, 0.121, 8.543], [10.393, 8.371, 9.683], [8.208, 7.57, 8.531], [5.4, 6.366, 7.098], [3.919, 6.022, 5.048], [6.625, 0.3, 8.273], [1.715, 1.569, 8.073], [3.51, 2.134, 10.21], [4.995, 1.237, 6.439], [9.597, 8.398, 8.262], [3.162, 4.442, 8.503], [3.12, 7.67, 6.976], [1.366, 6.71, 5.23], [6.77, 4.673, 10.877], [3.512, 0.336, 15.981], [1.95, 9.679, 24.948], [1.951, 6.181, 24.952], [4.065, 4.402, 16.578], [4.073, 4.43, 20.84], [1.949, 2.678, 24.949], [6.913, 9.873, 18.888], [3.008, 2.66, 21.159], [4.196, 0.909, 20.82], [5.552, 6.155, 21.265], [0.229, 2.662, 21.26], [0.271, 6.112, 21.292], [9.027, 9.138, 14.22], [4.355, 4.431, 22.939], [7.93, 9.471, 17.247], [9.605, 4.436, 22.938], [3.101, 7.929, 24.524], [8.044, 1.121, 19.124], [6.45, 5.859, 17.337], [9.609, 7.928, 22.939], [3.294, 8.017, 15.951], [3.098, 0.929, 24.521], [6.876, 0.931, 23.135], [6.666, 6.015, 19.54], [0.515, 9.679, 23.419], [5.766, 6.18, 23.423], [4.38, 8.083, 20.75], [9.644, 7.952, 20.853], [9.602, 0.935, 22.936], [1.63, 4.431, 23.134], [9.642, 9.683, 24.887], [9.64, 2.683, 24.888], [3.0, 9.602, 21.021], [9.643, 6.18, 24.894], [5.405, 4.384, 19.339], [1.791, 5.907, 17.494], [1.591, 9.803, 19.54], [1.485, 5.992, 19.488], [6.88, 4.432, 23.133], [3.099, 6.43, 20.665], [0.284, 0.925, 19.326], [2.813, 0.987, 19.33], [4.352, 0.93, 22.938], [7.202, 6.18, 24.952], [4.392, 9.682, 24.896], [0.578, 7.924, 19.411], [6.783, 2.658, 19.632], [8.347, 0.931, 24.52], [0.248, 9.738, 21.291], [4.392, 6.178, 24.892], [8.352, 7.93, 24.523], [1.635, 7.93, 23.133], [3.098, 4.428, 24.523], [7.199, 2.682, 24.95], [6.882, 7.929, 23.134], [5.762, 2.682, 23.422], [7.201, 9.679, 24.949], [9.358, 0.912, 20.724], [1.791, 10.046, 17.416], [5.763, 9.679, 23.423], [8.35, 9.437, 20.338], [0.067, 0.968, 15.821], [0.512, 2.681, 23.419], [8.225, 2.641, 21.106], [8.35, 4.431, 24.522], [1.626, 0.93, 23.132], [1.585, 2.642, 19.636], [0.514, 6.182, 23.423], [5.52, 2.672, 21.272], [9.355, 4.399, 20.791], [4.357, 7.936, 22.941], [4.389, 2.68, 24.891], [10.401, 3.059, 13.859], [9.067, 9.012, 15.992], [5.244, 9.462, 17.32], [6.443, 10.393, 12.34], [5.35, 1.248, 11.7], [5.801, 4.407, 16.604], [2.136, 4.241, 16.391], [9.546, 3.516, 16.531], [3.27, 8.602, 18.732], [6.455, 2.986, 17.319], [8.329, 6.424, 20.608], [7.775, 1.371, 12.426], [1.745, 2.752, 17.464], [6.308, 4.404, 15.012], [5.532, 9.732, 21.303], [8.042, 1.849, 15.029], [3.558, 9.31, 17.005], [5.555, 0.933, 19.271], [1.947, 1.262, 16.419], [0.206, 4.374, 19.343], [0.911, 6.644, 16.058], [1.286, 5.234, 15.069], [5.986, 7.957, 19.36], [2.265, 2.793, 14.959], [7.921, 4.365, 19.307], [7.971, 9.466, 11.847], [9.595, 2.358, 15.323], [10.359, 7.934, 16.504]]}, "structure_after_r2SCAN": {"cell_angstrom": [10.5, 10.5, 30.0], "elements": "O Si O Si O O O Si Si Si Si O O O O O O O Si O O O O O O O O Si Si O O O Si Si Si Si O O O O O Si O Si Si O O Si O O O Si Si Si O O Si O O O O O O O O O O Si Si O O Si O O O O Hf O Hf O Hf O O O O O O O Hf O O O O Hf O Hf Hf Hf Hf Hf O O O O O O O O Hf Hf O O O O O O O O Hf Hf O O Hf O Hf O O Hf O Hf O Hf O O Hf O Hf O Hf Hf O Hf O O O Ga O Tc O Tc Ga O O O O O O O O O Tc O Ga O Ga O O O O O Tc O", "tags": "1110001101110111100011001101110100101100111100011110000000010000010000011221121111111212211212212211222212111121112221121222222221121121221211221111111111111111111111111111", "positions_angstrom": [[6.309, 10.398, 14.099], [1.889, 3.028, 13.369], [6.009, 2.481, 9.268], [8.991, 2.382, 6.151], [5.299, 9.043, 7.05], [9.316, 6.219, 5.065], [1.839, 1.535, 12.731], [8.598, 2.273, 11.379], [4.609, 7.704, 7.633], [2.217, 5.276, 11.142], [5.072, 2.378, 10.587], [1.674, 0.421, 10.329], [9.418, 9.768, 7.412], [10.216, 2.075, 11.453], [7.213, 4.983, 9.344], [3.516, 6.232, 11.276], [4.447, 5.173, 9.175], [3.86, 3.095, 7.938], [1.38, 1.75, 6.51], [6.755, 5.609, 5.057], [2.211, 4.152, 12.288], [4.704, 7.685, 9.267], [10.026, 8.776, 5.064], [5.055, 3.831, 5.798], [5.466, 3.76, 11.318], [8.308, 1.548, 9.948], [8.08, 2.36, 7.505], [4.741, 6.374, 10.247], [10.251, 7.059, 10.681], [9.56, 7.6, 12.042], [10.437, 7.407, 7.263], [8.073, 3.841, 11.458], [5.292, 5.45, 5.731], [2.692, 6.386, 6.082], [2.73, 1.054, 9.254], [8.342, 5.941, 8.691], [6.108, 6.163, 11.145], [9.556, 5.882, 9.784], [0.071, 2.704, 6.423], [8.96, 0.892, 5.446], [2.072, 4.486, 9.699], [0.82, 0.878, 11.641], [1.055, 6.356, 11.256], [9.389, 9.082, 12.684], [9.948, 10.167, 5.914], [8.339, 5.241, 7.25], [8.464, 3.611, 5.232], [7.301, 1.684, 8.721], [5.515, 9.173, 11.918], [0.107, 10.063, 12.25], [3.676, 4.934, 19.146], [4.161, 2.634, 6.416], [5.199, 0.071, 7.565], [8.218, 5.172, 5.631], [0.951, 0.298, 5.912], [2.693, 2.35, 5.744], [10.4, 7.28, 5.632], [2.547, 5.174, 7.175], [3.906, 0.121, 8.543], [10.393, 8.374, 9.679], [8.208, 7.57, 8.531], [5.4, 6.366, 7.098], [3.919, 6.022, 5.048], [6.625, 0.3, 8.273], [1.715, 1.569, 8.073], [3.521, 2.145, 10.202], [4.995, 1.237, 6.439], [9.597, 8.398, 8.262], [3.162, 4.442, 8.503], [3.12, 7.67, 6.976], [1.366, 6.71, 5.23], [6.77, 4.667, 10.874], [4.335, 0.871, 15.716], [2.978, 10.263, 24.688], [2.978, 6.765, 24.692], [4.982, 4.897, 16.291], [5.064, 5.007, 20.585], [2.976, 3.262, 24.689], [7.848, 10.395, 18.856], [4.01, 3.238, 20.903], [5.174, 1.492, 20.555], [6.566, 6.715, 21.01], [1.232, 3.267, 21.011], [1.263, 6.712, 21.037], [9.121, 9.12, 14.253], [5.383, 5.015, 22.679], [8.887, 9.668, 17.322], [10.632, 5.02, 22.678], [4.128, 8.514, 24.264], [9.002, 1.651, 18.898], [7.377, 6.396, 17.06], [10.636, 8.513, 22.679], [3.953, 8.556, 15.592], [4.125, 1.513, 24.261], [7.903, 1.516, 22.875], [7.631, 6.59, 19.253], [1.542, 10.263, 23.159], [6.793, 6.764, 23.163], [5.365, 8.623, 20.552], [10.633, 8.534, 20.604], [10.629, 1.519, 22.676], [2.658, 5.015, 22.874], [10.669, 10.267, 24.627], [10.667, 3.267, 24.629], [4.025, 10.154, 20.701], [10.67, 6.765, 24.634], [6.364, 4.969, 19.065], [2.761, 6.514, 17.255], [2.542, 10.395, 19.27], [2.46, 6.592, 19.23], [7.907, 5.016, 22.873], [4.086, 7.021, 20.417], [1.244, 1.529, 19.077], [3.773, 1.57, 19.082], [5.379, 1.514, 22.679], [8.23, 6.764, 24.692], [5.42, 10.266, 24.636], [1.519, 8.512, 19.125], [7.773, 3.224, 19.372], [9.374, 1.515, 24.26], [1.269, 10.318, 21.026], [5.42, 6.762, 24.632], [9.379, 8.514, 24.263], [2.662, 8.514, 22.873], [4.125, 5.012, 24.263], [8.226, 3.267, 24.69], [7.91, 8.513, 22.875], [6.789, 3.266, 23.162], [8.228, 10.263, 24.689], [10.346, 1.5, 20.489], [2.65, 10.658, 17.162], [6.79, 10.264, 23.164], [9.316, 10.049, 20.252], [0.682, 1.428, 15.889], [1.54, 3.265, 23.16], [9.228, 3.228, 20.838], [9.377, 5.015, 24.262], [2.654, 1.514, 22.872], [2.564, 3.235, 19.395], [1.542, 6.766, 23.163], [6.524, 3.255, 21.006], [10.339, 4.998, 20.531], [5.384, 8.52, 22.682], [5.416, 3.264, 24.631], [10.793, 3.345, 13.883], [9.807, 9.18, 15.902], [6.094, 9.898, 16.922], [6.501, 10.425, 12.456], [5.401, 1.156, 11.589], [6.717, 4.931, 16.359], [3.012, 4.862, 16.228], [10.06, 3.932, 16.547], [4.1, 9.142, 18.34], [7.336, 3.521, 17.12], [9.315, 7.034, 20.29], [7.79, 1.455, 12.502], [2.662, 3.345, 17.223], [7.256, 4.886, 14.781], [6.579, 10.306, 20.999], [8.568, 2.073, 15.191], [4.415, 9.845, 16.666], [6.507, 1.498, 19.009], [2.727, 1.808, 16.196], [1.174, 4.98, 19.084], [2.262, 7.401, 15.688], [2.429, 5.829, 14.803], [6.847, 8.5, 19.097], [2.794, 2.981, 14.689], [8.881, 4.942, 19.065], [8.007, 9.525, 11.913], [10.097, 2.698, 15.415], [11.449, 8.553, 15.887]]}, "run_times": ["melt and quench of 2 cells with the learned potential PET-MAD, 64 runs (172 atoms): 3,094 to 6,171 s each on 4 vCPUs (AMD EPYC, Intel Xeon).", "r²SCAN relaxation, 128 runs (172 atoms): 133 to 1,219 s each on 16 vCPUs (AMD EPYC, Intel Xeon).", "HSE06 single point, 4 runs (172 atoms): 680 to 1,584 s each on 16 vCPUs (AMD EPYC, Intel Xeon)."]}